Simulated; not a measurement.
{"series": "Exchange of hydroxide, oxide or water for C₂H₂O₄, to give M(V) with 2 × oxalate, at a net charge of −1", "what_changes": "the element M", "about": "These values are gathered from the members' own records, and the series may have further members that aren't given here. A pair of members is compared in the methods that have both. The methods disagree on it if two put it in opposite orders, each by more than any stated margin, and it's otherwise too close to tell if one is within that margin. Signs are counted likewise. A percentage is null where the mean size is within the margin. Agreement between methods doesn't show that they're right.", "quantities": [{"quantity": "log₁₀ K of exchange, with 12 outer waters", "methods_and_checks": ["Single points in def2-TZVPD and SMD water, with any CCSD(T) in a local approximation (DLPNO) and near its basis limit, on B3LYP-D4's structures and vibrations of the lowest forms that a learned potential proposed, at 25 °C. Any CCSD(T) has ωB97M-V's outer waters. All methods share their arrangements, which scatter by about 6 kJ/mol a solute, so small differences between members may be chance. We found too few measured constants of this sort to check it. As a rough guide, this is the check of our binding constants. Against 553 binding constants that were measured, or follow from measured constants, ωB97M-V's values with 12 outer waters were 2.5 powers of ten off on average (50% of their mean size), with a mean error of +1.8.", {"for": ["Ta"], "about": "The local approximation can err more for a metal's oxo ions than for other species. On seven such reactions it was within 0.04 eV of canonical CCSD(T) for four, and off by 1.0, 2.2 and 2.3 powers of ten for the rest, the last being for HMnO₄'s pKa with no outer waters, which it puts at −2.0 against the canonical −4.3 (about 50% off)."}], "members": [{"member": "As", "note": "[As(C₂O₄)(OH)₄]⁻ + C₂H₂O₄ ⇌ [As(C₂O₄)₂(OH)₂]⁻ + 2 H₂O.", "ωB97M-V": -0.9, "PBE0-D3(BJ)": -0.5, "r²SCAN-D4": -1.9, "CCSD(T)": 0.5}, {"member": "Ta", "note": "[Ta(C₂O₄)(OH)₄]⁻ + C₂H₂O₄ ⇌ [Ta(C₂O₄)₂(OH)₂(H₂O)]⁻ + H₂O.", "ωB97M-V": 4.8, "PBE0-D3(BJ)": 4.0, "r²SCAN-D4": 3.7, "CCSD(T)": 5.7}], "agreement": {"margin": 0.5, "all methods": {"on_each_member's_sign": {"agree": 1, "disagree": 0, "too_close_to_tell": 1}, "on_each_pair's_order": {"agree": 1, "disagree": 0}}, "PBE0-D3(BJ) against ωB97M-V": {"on_each_member's_sign": {"agree": 1, "disagree": 0, "too_close_to_tell": 1}, "on_each_pair's_order": {"agree": 1, "disagree": 0}, "mean_difference": -0.2, "mean_absolute_difference_as_percent_of_the_mean_size": 21.1, "mean_absolute_difference_in_changes_between_members_as_percent_of_their_mean_size": 21.1}, "r²SCAN-D4 against ωB97M-V": {"on_each_member's_sign": {"agree": 2, "disagree": 0}, "on_each_pair's_order": {"agree": 1, "disagree": 0}, "mean_difference": -1.05, "mean_absolute_difference_as_percent_of_the_mean_size": 36.8, "mean_absolute_difference_in_changes_between_members_as_percent_of_their_mean_size": 1.8}, "CCSD(T) against ωB97M-V": {"on_each_member's_sign": {"agree": 1, "disagree": 0, "too_close_to_tell": 1}, "on_each_pair's_order": {"agree": 1, "disagree": 0}, "mean_difference": 1.15, "mean_absolute_difference_as_percent_of_the_mean_size": 40.4, "mean_absolute_difference_in_changes_between_members_as_percent_of_their_mean_size": 8.8}}}, {"quantity": "log₁₀ K of exchange, with no outer waters", "methods_and_checks": ["Single points in def2-TZVPD and SMD water, with any CCSD(T) in a local approximation (DLPNO) and near its basis limit, on B3LYP-D4's structures and vibrations of the lowest forms that a learned potential proposed, at 25 °C. Each species' form was chosen by ωB97M-V, allowing for outer waters, and so needn't be its lowest without them, or in another method. We found too few measured constants of this sort to check it. As a rough guide, this is the check of our binding constants. Against 553 binding constants that were measured, or follow from measured constants, ωB97M-V's values with no outer waters were 9.3 powers of ten off on average (185% of their mean size), with a mean error of +9.3.", {"for": ["Ta"], "about": "The local approximation can err more for a metal's oxo ions than for other species. On seven such reactions it was within 0.04 eV of canonical CCSD(T) for four, and off by 1.0, 2.2 and 2.3 powers of ten for the rest, the last being for HMnO₄'s pKa with no outer waters, which it puts at −2.0 against the canonical −4.3 (about 50% off)."}], "members": [{"member": "As", "note": "[As(C₂O₄)(OH)₄]⁻ + C₂H₂O₄ ⇌ [As(C₂O₄)₂(OH)₂]⁻ + 2 H₂O.", "ωB97M-V": 3.6, "PBE0-D3(BJ)": 4.0, "r²SCAN-D4": 3.7, "LC-ωPBE-D3(BJ)": 4.3, "CCSD(T)": 5.1}, {"member": "Ta", "note": "[Ta(C₂O₄)(OH)₄]⁻ + C₂H₂O₄ ⇌ [Ta(C₂O₄)₂(OH)₂(H₂O)]⁻ + H₂O.", "ωB97M-V": 6.1, "PBE0-D3(BJ)": 5.5, "r²SCAN-D4": 6.0, "LC-ωPBE-D3(BJ)": 5.7, "CCSD(T)": 7.1}], "agreement": {"margin": 0.5, "all methods": {"on_each_member's_sign": {"agree": 2, "disagree": 0}, "on_each_pair's_order": {"agree": 1, "disagree": 0}}, "PBE0-D3(BJ) against ωB97M-V": {"on_each_member's_sign": {"agree": 2, "disagree": 0}, "on_each_pair's_order": {"agree": 1, "disagree": 0}, "mean_difference": -0.1, "mean_absolute_difference_as_percent_of_the_mean_size": 10.3, "mean_absolute_difference_in_changes_between_members_as_percent_of_their_mean_size": 40.0}, "r²SCAN-D4 against ωB97M-V": {"on_each_member's_sign": {"agree": 2, "disagree": 0}, "on_each_pair's_order": {"agree": 1, "disagree": 0}, "mean_difference": 0.0, "mean_absolute_difference_as_percent_of_the_mean_size": 2.1, "mean_absolute_difference_in_changes_between_members_as_percent_of_their_mean_size": 8.0}, "LC-ωPBE-D3(BJ) against ωB97M-V": {"on_each_member's_sign": {"agree": 2, "disagree": 0}, "on_each_pair's_order": {"agree": 1, "disagree": 0}, "mean_difference": 0.15, "mean_absolute_difference_as_percent_of_the_mean_size": 11.3, "mean_absolute_difference_in_changes_between_members_as_percent_of_their_mean_size": 44.0}, "CCSD(T) against ωB97M-V": {"on_each_member's_sign": {"agree": 2, "disagree": 0}, "on_each_pair's_order": {"agree": 1, "disagree": 0}, "mean_difference": 1.25, "mean_absolute_difference_as_percent_of_the_mean_size": 25.8, "mean_absolute_difference_in_changes_between_members_as_percent_of_their_mean_size": 20.0}}}, {"quantity": "the product's shortest bond from the centre to that ligand, in Å", "methods_and_checks": ["B3LYP-D4 in C-PCM water, with no outer waters. Each species' form was chosen by ωB97M-V, allowing for outer waters, and so needn't be its lowest without them, or in another method."], "members": [{"member": "As", "note": "In [As(C₂O₄)₂(OH)₂]⁻.", "B3LYP-D4": 1.889}, {"member": "Ta", "note": "In [Ta(C₂O₄)₂(OH)₂(H₂O)]⁻.", "B3LYP-D4": 2.062}]}]}